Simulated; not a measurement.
{"material": "amorphous Zr₀.₇Y₀.₃O₁.₈₅ on Si", "family": "amorphous insulators on silicon, germanium and other cubic channels", "design": {"channel": "Si", "host": "Zr", "guest": "Y", "share": 0.3, "nitrogen": 0}, "what": "one cell of amorphous Zr₀.₇Y₀.₃O₁.₈₅", "formula": "Y10Zr24O63", "method": "Quenched from the melt with the learned potential PET-MAD, which also gave the vibrations, and relaxed with its cell in r²SCAN (our DFT code). The gap with vibrations is from one snapshot, so its difference from the gap at rest is noisy. A gap is at Γ. It passes over one filled level for every 20 anions, and up to as many empty ones that are spread over fewer than ten atoms. The optical permittivity is from r²SCAN in VASP.", "check_against_measurements": {"summary": "This method failed its check, against internal photoemission from one group on 12 channels and photoemission from seven groups on silicon. Between channels, a change in the insulator's conduction edge over the channel's valence edge was 0.68 eV off (root mean square), where 0.5 was allowed and predicting no change gives 0.70. A change of insulator was 0.69 eV off for electrons, against 0.64, and 0.87 for holes, against 0.92. Without silica, both were about twice as far off as predicting no change. Against internal photoemission, the conduction edges of insulators other than silica lay 0.5 eV too low on silicon, on average, and 0.5 eV too high on germanium. Barriers for holes were 0.7 eV too high on average, and Al₂O₃'s and HfO₂'s on silicon 0.9 to 2.3 eV too high. Nine of the alloy channels weren't compared, SiGe among them. The channel's gap, which the barrier for electrons subtracts, is unchecked, as are the density, the permittivity and the bonds.", "properties": {}}, "caveats": ["By our own rule, a cell is partly crystallised if its cations' strongest Bragg peak is over half a perfect crystal's. Glassy ones have 0.15 to 0.4 of it, and some lie between.", "The hybrid's gaps of these glasses can miss those of real films by about 2 eV either way. Silica's is 9.9 eV against a measured 8.9 (Afanas'ev and Stesmans, 2000)."], "quench_ps": 14.1, "partly_crystallised": false, "density_g_cm3": 5.196, "optical_permittivity_zz": 4.182, "gap_ev": {"r2scan": 4.422, "hse06": 5.502, "dielectric_dependent_pbe0": 6.166, "dielectric_dependent_pbe0_with_vibrations": 5.651}, "cations": {"Y": {"anions_around": 6.8, "median_bond_angstrom": 2.31}, "Zr": {"anions_around": 6.417, "median_bond_angstrom": 2.114}}, "largest_force_left_ev_angstrom": 0.039, "structure_from_learned_potential": {"lattice_angstrom": [[10.983, 0.0, 0.0], [0.0, 10.983, 0.0], [0.0, 0.0, 10.983]], "sites_fractional": [["O", 0.5741, 0.7206, 0.374], ["Y", 0.6928, 0.1738, 0.6464], ["Y", 0.772, 0.0312, 0.9076], ["Y", 0.3845, 0.3547, 0.2056], ["O", 0.8808, 0.4078, 0.8486], ["O", 0.8526, 0.6157, 0.7375], ["O", 0.6728, 0.2065, 0.0173], ["Zr", 0.9264, 0.6828, 0.4334], ["O", 0.8733, 0.879, 0.8162], ["Zr", 0.907, 0.0318, 0.4664], ["O", 0.1267, 0.6032, 0.8174], ["O", 0.8262, 0.2011, 0.4733], ["Y", 0.4599, 0.9683, 0.7109], ["O", 0.572, 0.4286, 0.2464], ["O", 0.1625, 0.8519, 0.8806], ["O", 0.3974, 0.4957, 0.4632], ["O", 0.066, 0.0758, 0.5526], ["Zr", 0.6485, 0.3102, 0.3604], ["O", 0.2441, 0.4728, 0.2743], ["O", 0.3296, 0.1732, 0.5893], ["O", 0.8371, 0.7171, 0.2667], ["Y", 0.4405, 0.8117, 0.241], ["O", 0.0719, 0.3628, 0.4069], ["Zr", 0.2154, 0.525, 0.4498], ["O", 0.015, 0.3175, 0.6461], ["Zr", 0.5134, 0.6362, 0.9489], ["Zr", 0.8454, 0.2564, 0.1186], ["O", 0.6292, 0.4817, 0.9428], ["O", 0.4076, 0.8737, 0.4948], ["Zr", 0.1669, 0.239, 0.5352], ["O", 0.8966, 0.4248, 0.142], ["O", 0.3629, 0.3252, 0.8476], ["O", 0.0358, 0.8236, 0.144], ["O", 0.2623, 0.713, 0.344], ["Zr", 0.2544, 0.1975, 0.9331], ["Zr", 0.2417, 0.4796, 0.9415], ["O", 0.7457, 0.9687, 0.0993], ["O", 0.783, 0.3895, 0.6318], ["O", 0.5691, 0.0431, 0.5464], ["Zr", 0.6414, 0.89, 0.4666], ["O", 0.9173, 0.1599, 0.9829], ["O", 0.9983, 0.5487, 0.5501], ["O", 0.5564, 0.53, 0.6652], ["Zr", 0.873, 0.8884, 0.2025], ["Zr", 0.9011, 0.3753, 0.4975], ["Zr", 0.0762, 0.4105, 0.2058], ["Zr", 0.9721, 0.2466, 0.8269], ["O", 0.5638, 0.2802, 0.5148], ["O", 0.2189, 0.8893, 0.6581], ["Zr", 0.3106, 0.9181, 0.9831], ["O", 0.2634, 0.6727, 0.5815], ["O", 0.2304, 0.4036, 0.5933], ["O", 0.5572, 0.6909, 0.1161], ["O", 0.3582, 0.5912, 0.8428], ["O", 0.733, 0.1899, 0.2467], ["Zr", 0.7051, 0.4915, 0.7677], ["Zr", 0.5321, 0.3216, 0.9434], ["O", 0.5505, 0.9695, 0.309], ["O", 0.0272, 0.8271, 0.4709], ["O", 0.7778, 0.7236, 0.5278], ["O", 0.4155, 0.4699, 0.0338], ["O", 0.7949, 0.9534, 0.5872], ["O", 0.4066, 0.8148, 0.8493], ["Y", 0.0498, 0.9641, 0.7462], ["Zr", 0.0009, 0.5026, 0.7374], ["Zr", 0.1516, 0.6954, 0.1843], ["O", 0.6197, 0.0432, 0.7912], ["O", 0.1192, 0.1274, 0.8254], ["O", 0.2112, 0.0607, 0.0695], ["O", 0.7793, 0.4549, 0.3802], ["O", 0.437, 0.2086, 0.0594], ["O", 0.5989, 0.3115, 0.772], ["O", 0.3542, 0.0572, 0.8659], ["O", 0.5, 0.2023, 0.2854], ["O", 0.4632, 0.9541, 0.0902], ["O", 0.5877, 0.8131, 0.6377], ["Zr", 0.5751, 0.0893, 0.1515], ["Y", 0.6776, 0.5962, 0.2487], ["Y", 0.4308, 0.3679, 0.6365], ["Zr", 0.1464, 0.0933, 0.2374], ["O", 0.7869, 0.9337, 0.3585], ["O", 0.3019, 0.7623, 0.0961], ["O", 0.651, 0.6875, 0.8379], ["O", 0.243, 0.2053, 0.3512], ["O", 0.0169, 0.2315, 0.2012], ["O", 0.2135, 0.3245, 0.0804], ["Zr", 0.2509, 0.7327, 0.7687], ["Y", 0.4748, 0.6613, 0.5407], ["O", 0.2525, 0.9659, 0.332], ["Y", 0.4133, 0.0872, 0.423], ["O", 0.8668, 0.1255, 0.7467], ["Zr", 0.2249, 0.8446, 0.4764], ["Zr", 0.7604, 0.7791, 0.7111], ["O", 0.1235, 0.3648, 0.8606], ["O", 0.1285, 0.5514, 0.0727], ["O", 0.0506, 0.5901, 0.3137], ["O", 0.9885, 0.0147, 0.2916]]}, "structure_after_r2scan": {"lattice_angstrom": [[10.763, 0.358, -0.089], [0.358, 11.172, -0.203], [-0.089, -0.203, 10.877]], "sites_fractional": [["O", 0.6294, 0.7099, 0.3735], ["Y", 0.6789, 0.1443, 0.6549], ["Y", 0.799, 0.027, 0.9277], ["Y", 0.3656, 0.3618, 0.2197], ["O", 0.8318, 0.397, 0.807], ["O", 0.8452, 0.6319, 0.7948], ["O", 0.6595, 0.1553, 0.0319], ["Zr", 0.941, 0.7545, 0.4608], ["O", 0.8971, 0.8824, 0.8114], ["Zr", 0.8578, 0.0755, 0.3938], ["O", 0.1221, 0.6083, 0.8064], ["O", 0.7754, 0.2419, 0.5018], ["Y", 0.4572, 0.9327, 0.7425], ["O", 0.6336, 0.3694, 0.1346], ["O", 0.1586, 0.8516, 0.8677], ["O", 0.4928, 0.4514, 0.3675], ["O", 0.0208, 0.1511, 0.4457], ["Zr", 0.6151, 0.3089, 0.3861], ["O", 0.2147, 0.4996, 0.2827], ["O", 0.2941, 0.175, 0.5964], ["O", 0.8997, 0.6777, 0.2674], ["Y", 0.488, 0.8014, 0.2409], ["O", 0.0422, 0.4176, 0.3959], ["Zr", 0.1745, 0.5495, 0.464], ["O", 0.0107, 0.3361, 0.6327], ["Zr", 0.4878, 0.6325, 0.9635], ["Zr", 0.805, 0.2765, 0.1361], ["O", 0.5861, 0.4716, 0.9081], ["O", 0.4316, 0.8679, 0.4518], ["Zr", 0.1569, 0.2623, 0.5152], ["O", 0.8802, 0.4445, 0.1281], ["O", 0.3361, 0.3189, 0.8669], ["O", 0.1127, 0.8232, 0.1356], ["O", 0.3471, 0.6964, 0.3325], ["Zr", 0.2532, 0.1799, 0.9518], ["Zr", 0.2234, 0.4778, 0.9354], ["O", 0.798, 0.8975, 0.0726], ["O", 0.806, 0.5019, 0.6006], ["O", 0.5375, 0.0206, 0.589], ["Zr", 0.6422, 0.8774, 0.4836], ["O", 0.8915, 0.2014, 0.9859], ["O", 0.0213, 0.6022, 0.563], ["O", 0.5462, 0.496, 0.6397], ["Zr", 0.9253, 0.8431, 0.1852], ["Zr", 0.8815, 0.3833, 0.4895], ["Zr", 0.0559, 0.415, 0.1936], ["Zr", 0.9563, 0.2557, 0.8259], ["O", 0.5315, 0.249, 0.5338], ["O", 0.2679, 0.8815, 0.6554], ["Zr", 0.2769, 0.898, 0.0062], ["O", 0.2902, 0.6616, 0.5707], ["O", 0.2525, 0.4155, 0.5611], ["O", 0.5898, 0.6682, 0.1161], ["O", 0.3507, 0.5662, 0.8332], ["O", 0.7359, 0.1674, 0.272], ["Zr", 0.6884, 0.5188, 0.7635], ["Zr", 0.5326, 0.3126, 0.9705], ["O", 0.583, 0.9729, 0.3181], ["O", 0.0494, 0.8765, 0.5401], ["O", 0.8004, 0.7779, 0.5763], ["O", 0.3898, 0.4752, 0.0553], ["O", 0.7658, 0.0096, 0.5292], ["O", 0.3956, 0.7884, 0.8702], ["Y", 0.0512, 0.9655, 0.7292], ["Zr", 0.9792, 0.5168, 0.7352], ["Zr", 0.2092, 0.6737, 0.1961], ["O", 0.6532, 0.958, 0.8086], ["O", 0.1144, 0.1379, 0.8297], ["O", 0.195, 0.0614, 0.0866], ["O", 0.7607, 0.4185, 0.3469], ["O", 0.4202, 0.2084, 0.0728], ["O", 0.5706, 0.2518, 0.7972], ["O", 0.3456, 0.029, 0.8929], ["O", 0.4874, 0.203, 0.297], ["O", 0.4454, 0.9512, 0.1115], ["O", 0.5767, 0.7813, 0.6311], ["Zr", 0.5547, 0.0828, 0.1635], ["Y", 0.7317, 0.5717, 0.2236], ["Y", 0.4193, 0.3486, 0.6769], ["Zr", 0.1244, 0.1059, 0.2562], ["O", 0.8441, 0.885, 0.3577], ["O", 0.3425, 0.7338, 0.0862], ["O", 0.6235, 0.6821, 0.846], ["O", 0.2355, 0.2356, 0.3411], ["O", 0.9877, 0.2508, 0.2181], ["O", 0.1882, 0.3259, 0.0824], ["Zr", 0.2559, 0.7178, 0.7606], ["Y", 0.4946, 0.6267, 0.4943], ["O", 0.2318, 0.9895, 0.3645], ["Y", 0.4111, 0.0866, 0.4442], ["O", 0.8725, 0.1165, 0.7471], ["Zr", 0.2477, 0.8374, 0.4689], ["Zr", 0.747, 0.7929, 0.756], ["O", 0.0756, 0.3954, 0.8598], ["O", 0.121, 0.5597, 0.0766], ["O", 0.1205, 0.7179, 0.3734], ["O", 0.9689, 0.0154, 0.2412]]}, "run_times": ["r²SCAN and HSE06 on the channel's crystal in our DFT code (8 atoms): 26 s on 16 vCPUs (Intel Xeon).", "melt, quench and vibrations of the glass with PET-MAD, 6 runs (97 atoms): 1,928 to 1,986 s each on 4 vCPUs (AMD EPYC).", "r²SCAN relaxation of the glass in our DFT code, 6 runs (97 atoms): 87 to 364 s each on 16 vCPUs (AMD EPYC, Intel Xeon).", "levels of the glass in our DFT code, once with HSE06 and twice with dielectric-dependent PBE0, 6 runs (97 atoms): 186 to 723 s each on 16 vCPUs (AMD EPYC, Intel Xeon).", "melt and quench of the insulator on the channel with PET-MAD, 10 runs (218 atoms): 582 to 1,185 s each on 16 vCPUs (AMD EPYC, Intel Xeon).", "r²SCAN relaxation of the stack in our DFT code, 10 runs (218 atoms): 94 to 195 s each on 16 vCPUs (AMD EPYC, Intel Xeon)."]}